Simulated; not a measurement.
{"formula": "Ti2Ga", "space_group": "P6_3/mmc", "property": "relaxed structure and ground state", "method": {"name": "MS2", "program": "VASP 6.6.1", "in_general": "The crystal is relaxed with density functional theory in VASP, a plane-wave PAW code, using MS2, a meta-GGA functional, with spin. DFT starts from a learned potential's guess (PET-MAD or PET-OMat) where that lies near the starting structure, and from the starting structure too where the guess goes far. A few collinear magnetic orders are tried wherever a moment survives, and the relaxation keeps the starting symmetry unless such an order lowers it. All this is at 0 K, for perfectly ordered crystals, without zero-point energy, spin–orbit coupling, a Hubbard U or long-range dispersion forces. VASP gives the energies, forces and stresses, and our own optimiser moves the atoms and the cell, with the stress corrected for the finite cutoff. In our tests, runs on one structure settled in states up to 0.17 eV per atom apart, and volumes were up to 8% too small."}, "values": {"volume_Å3_per_atom": 15.85, "density_g_per_cm3": 5.78, "formation_energy_eV_per_atom": -0.452, "band_gap_eV": 0.0, "magnetic_order": "none"}, "structure": {"cell": {"a": 4.493, "c": 5.438}, "sites": [["Ti", "2a", 0, 0, 0], ["Ti", "2c", "1/3", "2/3", 0.25], ["Ga", "2d", "1/3", "2/3", 0.75]], "relaxed_in": "MS2", "starting_structure": "a measured one from the Crystallography Open Database", "before_relaxation": {"space_group": "P6_3/mmc", "cell": {"a": 4.51, "c": 5.5}, "sites": [["Ti", "2a", 0, 0, 0], ["Ti", "2c", "1/3", "2/3", 0.25], ["Ga", "2d", "1/3", "2/3", 0.75]]}}, "measured": ["Measured at an unlisted temperature: a = 4.510 Å and c = 5.500 Å (Poroshkovaya Metallurgiya, page 90, 1983; COD 1522382). The relaxed volume is 1.9% smaller."], "notes_on_the_results": {"notes": ["Relaxed Ti₂Ga: space group P6_3/mmc, 6 atoms in the primitive cell, 15.85 Å³ per atom, 5.78 g/cm³", "Neighbours: Ti1 has 8 Ti (2 at 2.72 and 6 at 2.93 Å) and 6 Ga at 2.93 Å. Ti2 has 5 Ga (3 at 2.59 and 2 at 2.72 Å) and 6 Ti at 2.93 Å. Ga has 11 Ti (3 at 2.59, 2 at 2.72 and 6 at 2.93 Å). The shortest Ga–Ga distance is 3.76 Å.", "Formation energy: −0.452 eV per atom, from hcp Ti (space group P6_3/mmc) and α-Ga (space group Cmce).", "Magnetism: no moments.", "This is the lowest state found from nine collinear starts. On the structure relaxed from parallel spins, rougher runs with fewer k-points give the states these energies in meV per magnetic atom, by the share of Ti1–Ti1 pairs that are opposed: no moments, 0; all at 2.72 Å and none at 4.49 Å (0.2 μB on Ti), +0.6. The atoms that count as magnetic here are half of the Ti.", "Band gap (MS2): none, so it is a metal. The density of states at the Fermi level, averaged over about 0.1 eV, is 1.12 per eV per atom."]}, "run_times": {"this_calculation": ["VASP, MS2 single point, 9 runs (6 atoms): from 3.0 min (294 k-points, light settings) to 10 min (294 k-points, spin-polarised, light settings) on 4 vCPUs, summing to 51 min.", "VASP, MS2 single point, 6 runs (spin-polarised): from 5.4 min (6 atoms, 648 k-points) to 13 min (12 atoms, 144 k-points, light settings) on 16 vCPUs (AMD EPYC), summing to 52 min.", "The learned potential PET-OMat, finite-difference Hessian to precondition DFT's relaxation (6 atoms): 8 s on 4 vCPUs (Intel Xeon).", "VASP, MS2 relaxation (6 atoms, 294 k-points, 3 steps): 3.5 min on 16 vCPUs (AMD EPYC).", "VASP, MS2 single point with band energies (6 atoms, 567 k-points, bands at 114 k-points): 4.9 min on 16 vCPUs (AMD EPYC).", "Together these used 20 vCPU-hours."]}}